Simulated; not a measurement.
{"formula": "Cu2InGaS4", "space_group": "I-4", "property": "dielectric response", "method": {"name": "r²SCAN perturbation theory, at 0 K", "program": "dft"}, "notes": ["In our tests on crystals that have gaps under 1.5 eV and no Pb or Bi, the electronic permittivity was up to 40% off.", "Our six compounds of Cu had electronic permittivities 15 to 38% too high.", "The indices and the reflectance, at normal incidence, hold well below the gap and above the vibrations, and the polarisability is by Clausius and Mossotti's relation. A single permittivity is a mean over directions, and the single index and the reflectance follow from the mean electronic permittivity. The principal indices are listed lowest first, and the birefringence is their spread.", "Tensors have x along a and y in the plane of a and b, and a Born tensor is that of the atom at its site's listed position, with a row for each direction of the field. An element's sites are numbered in the structure's order.", "The listed frequencies are harmonic, at Γ and transverse, with each degenerate set given once. Stability away from Γ wasn't calculated.", "The static permittivity is for a cell that keeps its shape, so it leaves out any part from a piezoelectric strain.", "The remaining notes are on the crystal's structure and ground state.", "r²SCAN puts Cu's and Ag's filled d levels too high, so such a compound's gap is typically 0.6 to 1.1 eV too narrow, and can close."], "caution": "Some of these results are doubtful; see the notes after them.", "structure": {"cell": {"a": 5.416, "c": 10.839}, "sites": [["Cu", "2a", 0, 0, 0], ["Cu", "2c", 0, 0.5, 0.25], ["In", "2b", 0, 0, 0.5], ["Ga", "2d", 0, 0.5, 0.75], ["S", "8g", 0.2342, 0.2363, 0.8685]], "relaxed_in": "r²SCAN", "starting_structure": "a calculated one from the Open Quantum Materials Database"}, "values": {"static_permittivity": 10.5, "electronic_permittivity": 7.88, "ionic_permittivity": 2.65, "refractive_index": 2.81, "principal_refractive_indices": [2.797, 2.812, 2.812], "birefringence": 0.015, "reflectance_below_the_gap": 0.225, "electronic_polarisability_Å3_per_formula_unit": 26.4, "static_permittivity_tensor": [[10.3, 0, 0], [0, 10.3, 0], [0, 0, 10.9]], "electronic_permittivity_tensor": [[7.91, 0, 0], [0, 7.91, 0], [0, 0, 7.82]], "born_charges_e": [{"site": "Cu1", "mean": 0.74, "tensor": [[0.7, 0.17, 0], [-0.17, 0.7, 0], [0, 0, 0.82]]}, {"site": "Cu2", "mean": 0.76, "tensor": [[0.79, -0.11, 0], [0.11, 0.79, 0], [0, 0, 0.7]]}, {"site": "In", "mean": 2.94, "tensor": [[2.86, 0.15, 0], [-0.15, 2.86, 0], [0, 0, 3.11]]}, {"site": "Ga", "mean": 2.72, "tensor": [[2.68, -0.27, 0], [0.27, 2.68, 0], [0, 0, 2.78]]}, {"site": "S", "mean": -1.79, "tensor": [[-1.94, 0.08, -0.81], [0.05, -1.58, 0.05], [-0.74, 0.08, -1.85]]}], "infrared_active_frequencies_cm-1": [76, 88, 100, 101, 151, 176, 242, 254, 305, 335, 337, 341], "permittivity_that_each_adds": [0.01, 0.12, 0.0, 0.05, 0.05, 0.01, 0.55, 0.63, 0.62, 0.26, 0.22, 0.13], "other_optical_frequencies_cm-1": [286, 299, 335], "highest_polar_longitudinal_frequency_cm-1": 365}, "ground_state": {"method": "r²SCAN", "program": "dft", "energy_above_hull_meV_per_atom": 4, "magnetic_order": "none"}, "notes_on_the_results": {"notes": ["The k-mesh may be coarse for the vibrations. It wasn't refined further, since a small error in their forces would change the static permittivity by under 4%.", "The least direct gap is only 0.79 eV in r²SCAN, whose gaps are usually too narrow, so the electronic permittivity and the figures that follow from it may be too large. In our tests r²SCAN's ε∞ was 7% above measurement in GaAs, but 29% in Cu₂O, whose band edge has d states.", "Of the 2.65 that the ions add to the mean permittivity, 0.63 comes from the vibration at 254 cm⁻¹ (kinetic energy 78% S and 13% Cu), 0.62 from that at 305 cm⁻¹ (77% S and 13% In) and 0.55 from that at 242 cm⁻¹ (75% S and 17% Cu). The lowest vibration that adds 0.1 or more is at 88 cm⁻¹ (50% Cu, 34% In and 10% S), and adds 0.12. The polar vibrations' mean frequency, weighted by what each adds and taken over inverse squares, is 220 cm⁻¹.", "The lowest optical vibration's kinetic energy is 66% Cu, 17% In and 14% S, and the highest one's 89% S."], "on_the_method": {"known_error": "In our tests against measurements, in r²SCAN, electronic permittivities over 5, in transition metals' compounds, were typically 16% too high (12 crystals), and static ones under 20 in those compounds were 13% off (10, mostly measured at room temperature)."}}, "run_times": {"this_property": ["r²SCAN DFPT Γ-point phonons, permittivity and Born charges with their ground state (8 atoms, 245 k-points, 245-point k-mesh for the density and further k-points of its own for the field's response): 67 s on 16 vCPUs (AMD EPYC)."]}}